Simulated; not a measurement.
{"formula": "Cu3NbS4", "space_group": "P-43m", "property": "relaxed structure and ground state", "method": {"name": "RPBE", "program": "dft", "in_general": "The crystal is relaxed with density functional theory in a plane-wave PAW code, using RPBE, a GGA functional, with spin. DFT starts from a learned potential's guess (PET-MAD or PET-OMat) where that lies near the starting structure, and from the starting structure too where the guess goes far. A few collinear magnetic orders are tried wherever a moment survives, and the relaxation keeps the starting symmetry unless such an order lowers it. All this is at 0 K, for perfectly ordered crystals, without zero-point energy, spin–orbit coupling, a Hubbard U or long-range dispersion forces."}, "structure": {"cell": {"a": 5.639}, "sites": [["Cu", "3c", 0, 0.5, 0.5], ["Nb", "1b", 0.5, 0.5, 0.5], ["S", "4e", 0.2618, 0.2618, 0.2618]], "relaxed_in": "RPBE", "starting_structure": "a measured one from the Crystallography Open Database", "before_relaxation": {"space_group": "P-43m", "cell": {"a": 5.5}, "sites": [["Cu", "3c", 0, 0.5, 0.5], ["Nb", "1b", 0.5, 0.5, 0.5], ["S", "4e", 0.2574, 0.2574, 0.2574]]}}, "values": {"volume_Å3_per_atom": 22.42, "density_g_per_cm3": 3.81, "formation_energy_eV_per_atom": -0.599, "band_gap_eV": 1.67, "least_direct_gap_eV": 2.03, "magnetic_order": "none"}, "measured": ["Measured at 294 K: a = 5.500 Å (Kars et al., Acta Crystallographica E, 2005; COD 2206580). The relaxed volume is 7.8% larger. In the measured cell, the relaxed fractional coordinates put every atom within 0.05 Å of its measured place."], "notes_on_the_results": {"notes": ["Relaxed Cu₃NbS₄: space group P-43m, 8 atoms in the primitive cell, 22.42 Å³ per atom, 3.81 g/cm³", "Neighbours: Cu has 4 S at 2.41 Å and 2 Nb at 2.82 Å [CuS₄ tetrahedron, angles 104 to 112°]. Nb has 4 S at 2.33 Å and 6 Cu at 2.82 Å [NbS₄ tetrahedron]. S has 1 Nb at 2.33 Å and 3 Cu at 2.41 Å. The shortest Cu–Cu distance is 3.99 Å.", "Formation energy: −0.599 eV per atom, from fcc Cu (space group Fm-3m), bcc Nb (space group Im-3m) and orthorhombic S₈ (space group Fddd).", "Magnetism: no moments survive from a start with parallel spins.", "Band gap (RPBE): 1.67 eV, indirect, from R to X. The least direct gap is 2.03 eV, at a point near k = (0.5, 0.5, 0.29). Here k is in the reciprocal axes of the conventional cell."]}, "run_times": {"this_calculation": ["RPBE single point, 2 runs (8 atoms): 6 s (256 k-points) and 15 s (54 k-points, spin-polarised) on 4 vCPUs.", "RPBE relaxation (8 atoms, 54 k-points, 5 steps): 7 s on 4 vCPUs (AMD EPYC).", "RPBE single point with band energies, 3 runs (8 atoms, 54 k-points): from 6 s (bands at 14 k-points) to 13 s (bands at 36 k-points) on 4 vCPUs, summing to 26 s.", "Together these used 3.6 vCPU-minutes."]}}